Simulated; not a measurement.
{"material": "amorphous SiTiO₄ on monolayer WS₂", "family": "amorphous insulators on monolayer channels", "design": {"channel": "WS2", "host": "Si", "guest": "Ti", "share": 0.5, "nitrogen": 0}, "what": "one periodic stack of amorphous SiTiO₄ and monolayer WS₂, with two interfaces", "formula": "Ti20W12H8O84S24Si20", "method": "A stack is periodic, with one perfect trigonal prismatic sheet of 12 formula units between the two faces of a film of the insulator. The film was melted and quenched alone by the learned potential PET-MAD, with every mass set to 25 u, and four hydrogens on each face, which extra anions balance (two H₂O in an oxide). Restraints kept it within 21 Å, the anions apart, and each hydrogen on an anion near its face. That potential, with D3's dispersion, laid the sheet on the film and set the stack's height. Then r²SCAN+rVV10 relaxed its atoms for up to about eight steps at Γ, and r²SCAN at one other k-point lined up the sheet and the film's middle by the potentials at their atoms. The insulator's edges are medians over 6 cells of the glass alone, which PET-MAD quenched and r²SCAN relaxed. They are from PBE0 with 1/ε∞ of exact exchange, in one snapshot of PET-MAD's zero-point and 300 K vibrations. The sheet is cut from the 2H crystal, as r²SCAN+rVV10 relaxes that. Its edges are the free sheet's in HSE06, each moved as spin–orbit coupling moves r²SCAN's. The code is our DFT code, but for the crystal, the spin–orbit shifts and the glass's ε∞, which are VASP's.", "check_against_measurements": {"summary": "This method failed its check, against 20 barriers for holes by photoemission on MoS₂ and WS₂ of one or more layers. A change of insulator was 1.31 eV off (root mean square), where 0.5 was allowed and predicting no change gives 1.28. The values were 1.0 eV off, and the worst, one each of TiO₂ and ZnO, 2.5 eV. Three changes of channel on silica were 0.95 eV off, against 0.57. Six conduction edges by internal photoemission were from 0.4 eV too low to 1.4 eV too high. These figures are from before hydrogen was tethered to the anions in the melt. The channel's gap, which the barrier for electrons subtracts, is unchecked, as are the density, the permittivity and the bonds.", "properties": {}}, "caveats": ["The barriers rest on the dipoles of the film's faces, which the potential and the assumed amount of hydrogen set, and the standard errors leave that out. The potential feels no long-range field, and nothing keeps a film unpolarised. So a stack's barriers are for the film's middle, between faces whose own can differ by 2 eV. An insulator that is grown on a sheet may meet it quite differently, and its screening of the sheet's gap isn't included.", "A stack has a gap if r²SCAN gives it over 0.3 eV at its one k-point. The others are averaged in, and the mean is unsound if they are the majority.", "By our own rule, a cell is partly crystallised if its cations' strongest Bragg peak is over half a perfect crystal's. Glassy ones have 0.15 to 0.4 of it, and some lie between.", "The hybrid's gaps of these glasses can miss those of real films by about 2 eV either way. Silica's is 9.9 eV against a measured 8.9 (Afanas'ev and Stesmans, 2000).", "The quick quench leaves defects in some films, such as molecules of water, or silicon with under four anions."], "against_photoemission": "This very pair wasn't compared. In the check's SiO₂ on monolayer WS₂, the barrier for holes is 0.97 eV above one group's measured value. In the check's SiO₂ on multilayer WS₂, the insulator's conduction edge over the channel's valence edge is 0.59 eV above one group's measured value, and the barrier for holes is 0.85 eV above one group's measured value. This design may miss by another amount.", "this_stack": {"electron_barrier_ev": 0.289, "hole_barrier_ev": 4.203, "r2scan_gap_at_one_k_point_ev": 1.385}, "mean_of_all_stacks": {"electron_barrier_ev": 0.692, "hole_barrier_ev": 3.798, "percent_with_a_gap": 100.0}, "partly_crystallised": false, "strongest_bragg_peak_of_the_cations": 0.275, "closest_pair_across_without_hydrogen": {"atoms": "S–O", "angstrom": 2.8}, "hydrogens_on_no_anion": 0, "oxygens_with_two_or_more_hydrogens": 1, "silicons_with_under_four_anions": 0, "quench_ps": 13.8, "structure_from_learned_potential": {"lattice_angstrom": [[10.97, 0.0, 0.0], [-5.485, 9.5, 0.0], [0.0, 0.0, 27.783]], "sites_fractional": [["W", 0.1684, 0.6695, 0.0524], ["S", 0.8354, 0.3349, 0.9974], ["S", 0.8351, 0.3368, 0.1092], ["W", 0.3354, 0.0033, 0.0528], ["S", 0.0013, 0.6691, 0.9962], ["S", 0.0012, 0.6705, 0.1084], ["W", 0.1691, 0.1697, 0.0525], ["S", 0.8352, 0.836, 0.9955], ["S", 0.8348, 0.8382, 0.1067], ["W", 0.3347, 0.5029, 0.0525], ["S", 0.003, 0.1706, 0.9962], ["S", 0.0011, 0.1684, 0.1086], ["W", 0.5009, 0.836, 0.0522], ["S", 0.1675, 0.5021, 0.9964], ["S", 0.1683, 0.5035, 0.109], ["W", 0.5016, 0.3367, 0.0527], ["S", 0.17, 0.0037, 0.9964], ["S", 0.1674, 0.0025, 0.1088], ["W", 0.6678, 0.6695, 0.0519], ["S", 0.3352, 0.3362, 0.9963], ["S", 0.3348, 0.3367, 0.1089], ["W", 0.835, 0.0034, 0.0515], ["S", 0.5011, 0.6693, 0.9959], ["S", 0.5024, 0.6703, 0.1085], ["W", 0.6679, 0.1697, 0.0529], ["S", 0.3345, 0.8368, 0.9962], ["S", 0.3349, 0.8362, 0.1087], ["W", 0.8349, 0.5026, 0.0526], ["S", 0.5022, 0.1703, 0.9965], ["S", 0.502, 0.1705, 0.1091], ["W", 0.0021, 0.8368, 0.0519], ["S", 0.6684, 0.5025, 0.9963], ["S", 0.6692, 0.5048, 0.1086], ["W", 0.0021, 0.3364, 0.053], ["S", 0.6677, 0.0038, 0.996], ["S", 0.6689, 0.0026, 0.1082], ["Ti", 0.7293, 0.3561, 0.6762], ["Ti", 0.4088, 0.8077, 0.4541], ["Ti", 0.4802, 0.3923, 0.802], ["Ti", 0.0514, 0.0956, 0.6325], ["O", 0.9762, 0.5092, 0.4046], ["O", 0.0282, 0.1849, 0.3246], ["O", 0.3448, 0.9441, 0.6489], ["O", 0.2701, 0.3861, 0.2919], ["Si", 0.6229, 0.2136, 0.7862], ["Si", 0.706, 0.0195, 0.7501], ["Si", 0.777, 0.4455, 0.8495], ["O", 0.8117, 0.6557, 0.3978], ["O", 0.3925, 0.3363, 0.736], ["Si", 0.0862, 0.1367, 0.3703], ["O", 0.0384, 0.2893, 0.237], ["O", 0.5961, 0.0574, 0.7751], ["O", 0.0667, 0.446, 0.3127], ["Ti", 0.7977, 0.488, 0.3926], ["Ti", 0.4026, 0.1181, 0.6244], ["O", 0.3713, 0.0131, 0.3829], ["O", 0.0817, 0.0381, 0.2296], ["O", 0.0893, 0.6504, 0.4969], ["O", 0.0542, 0.7036, 0.7466], ["Ti", 0.6935, 0.8946, 0.545], ["O", 0.8126, 0.4452, 0.9064], ["O", 0.1156, 0.1054, 0.8204], ["O", 0.6705, 0.2379, 0.2647], ["O", 0.0538, 0.3594, 0.4843], ["O", 0.1896, 0.8096, 0.5739], ["O", 0.3587, 0.4941, 0.6518], ["Ti", 0.0276, 0.3073, 0.7354], ["O", 0.919, 0.5702, 0.8249], ["O", 0.089, 0.2772, 0.882], ["O", 0.5367, 0.5729, 0.7792], ["O", 0.1302, 0.3418, 0.7887], ["Ti", 0.3427, 0.8605, 0.3391], ["O", 0.4362, 0.6381, 0.4542], ["Ti", 0.8542, 0.8085, 0.3596], ["O", 0.5098, 0.8489, 0.5197], ["O", 0.0152, 0.9679, 0.3728], ["O", 0.8956, 0.4012, 0.5458], ["O", 0.335, 0.3521, 0.8416], ["O", 0.5994, 0.3368, 0.4087], ["O", 0.6906, 0.8733, 0.6088], ["Si", 0.0991, 0.3283, 0.2912], ["O", 0.2934, 0.742, 0.4025], ["O", 0.435, 0.9973, 0.2913], ["O", 0.1688, 0.7284, 0.3248], ["O", 0.9063, 0.9722, 0.6685], ["Ti", 0.7607, 0.6846, 0.25], ["O", 0.9801, 0.1766, 0.595], ["O", 0.0579, 0.9881, 0.584], ["Si", 0.0275, 0.9926, 0.527], ["O", 0.7136, 0.8453, 0.3513], ["O", 0.5107, 0.3307, 0.3015], ["O", 0.2955, 0.3778, 0.4591], ["O", 0.8563, 0.5436, 0.6803], ["O", 0.0842, 0.8471, 0.8246], ["Si", 0.016, 0.6022, 0.7008], ["O", 0.1254, 0.4605, 0.6079], ["O", 0.4823, 0.2171, 0.799], ["O", 0.5608, 0.1876, 0.4777], ["O", 0.5447, 0.4239, 0.4982], ["O", 0.6438, 0.143, 0.3527], ["O", 0.1171, 0.2521, 0.6893], ["O", 0.8644, 0.9433, 0.5169], ["Ti", 0.1279, 0.5702, 0.3631], ["Ti", 0.9477, 0.3239, 0.5946], ["Si", 0.6051, 0.0929, 0.2959], ["O", 0.6771, 0.7389, 0.6922], ["O", 0.843, 0.7294, 0.7769], ["O", 0.8295, 0.2902, 0.6446], ["O", 0.4597, 0.495, 0.3793], ["Si", 0.1272, 0.9891, 0.8541], ["Ti", 0.9673, 0.4669, 0.4876], ["O", 0.3442, 0.7125, 0.615], ["Si", 0.9739, 0.7133, 0.7939], ["O", 0.8788, 0.7596, 0.3001], ["O", 0.701, 0.8903, 0.779], ["O", 0.6292, 0.698, 0.5296], ["Ti", 0.3124, 0.3291, 0.6823], ["O", 0.2669, 0.1746, 0.6394], ["O", 0.7887, 0.4469, 0.4671], ["Si", 0.1669, 0.2688, 0.833], ["O", 0.32, 0.8906, 0.49], ["Si", 0.6695, 0.3779, 0.2835], ["O", 0.6941, 0.3053, 0.7373], ["Si", 0.1259, 0.2674, 0.469], ["O", 0.5535, 0.9763, 0.438], ["Si", 0.3529, 0.5025, 0.4175], ["Si", 0.1667, 0.812, 0.5167], ["O", 0.6724, 0.9939, 0.2827], ["Ti", 0.5378, 0.0377, 0.5207], ["Si", 0.2519, 0.7891, 0.6242], ["Si", 0.6167, 0.3535, 0.4686], ["O", 0.7406, 0.2917, 0.8285], ["O", 0.0307, 0.4662, 0.7163], ["O", 0.5526, 0.2729, 0.6489], ["Ti", 0.6855, 0.7256, 0.7579], ["O", 0.0785, 0.8894, 0.5028], ["O", 0.711, 0.4988, 0.2433], ["O", 0.05, 0.187, 0.42], ["O", 0.8613, 0.1611, 0.7508], ["O", 0.0164, 0.948, 0.8988], ["O", 0.7752, 0.4485, 0.3294], ["O", 0.6727, 0.9761, 0.6934], ["O", 0.2555, 0.2047, 0.3638], ["O", 0.6431, 0.4651, 0.8396], ["O", 0.6262, 0.7321, 0.2664], ["O", 0.1233, 0.6917, 0.6589], ["O", 0.4533, 0.0938, 0.5661], ["O", 0.4571, 0.7822, 0.3264], ["Si", 0.2973, 0.5472, 0.6085], ["Ti", 0.4807, 0.5505, 0.5112], ["Ti", 0.3832, 0.3593, 0.3321], ["O", 0.869, 0.7774, 0.2001], ["O", 0.2176, 0.482, 0.3897], ["Si", 0.6133, 0.836, 0.3057], ["O", 0.1214, 0.154, 0.5071], ["O", 0.2857, 0.0542, 0.875], ["O", 0.705, 0.0813, 0.5428], ["O", 0.3529, 0.516, 0.5581], ["Ti", 0.5372, 0.1222, 0.4051], ["Si", 0.7338, 0.8874, 0.6648], ["H", 0.0392, 0.2078, 0.2242], ["H", 0.1765, 0.06, 0.2226], ["H", 0.9468, 0.8741, 0.2032], ["H", 0.0671, 0.0101, 0.263], ["H", 0.0062, 0.0255, 0.91], ["H", 0.8847, 0.5336, 0.9192], ["H", 0.3604, 0.1038, 0.8515], ["H", 0.0075, 0.2871, 0.8772]]}, "structure_after_r2scan": {"lattice_angstrom": [[10.97, 0.0, 0.0], [-5.485, 9.5, 0.0], [0.0, 0.0, 27.783]], "sites_fractional": [["W", 0.1503, 0.6612, 0.0556], ["S", 0.8171, 0.3268, 1.0], ["S", 0.817, 0.3282, 0.1127], ["W", 0.3175, 0.9949, 0.0557], ["S", 0.9835, 0.6612, 0.9992], ["S", 0.9835, 0.6619, 0.1119], ["W", 0.1505, 0.1616, 0.0557], ["S", 0.8165, 0.8283, 0.9985], ["S", 0.8155, 0.8293, 0.1104], ["W", 0.3167, 0.4946, 0.0556], ["S", 0.9844, 0.1624, 0.999], ["S", 0.9831, 0.1603, 0.1122], ["W", 0.4834, 0.8279, 0.0555], ["S", 0.1497, 0.4943, 0.9993], ["S", 0.1506, 0.4952, 0.1124], ["W", 0.4835, 0.328, 0.0558], ["S", 0.1514, 0.9955, 0.9993], ["S", 0.1501, 0.9942, 0.1119], ["W", 0.6495, 0.6612, 0.055], ["S", 0.3171, 0.3279, 0.9992], ["S", 0.3168, 0.3281, 0.1123], ["W", 0.8165, 0.9955, 0.0549], ["S", 0.4825, 0.661, 0.9988], ["S", 0.4838, 0.6614, 0.1119], ["W", 0.6501, 0.1614, 0.0561], ["S", 0.3168, 0.8281, 0.9991], ["S", 0.317, 0.8278, 0.1121], ["W", 0.8168, 0.4943, 0.0558], ["S", 0.4841, 0.1618, 0.9993], ["S", 0.4835, 0.1615, 0.1125], ["W", 0.9832, 0.8282, 0.0552], ["S", 0.6498, 0.4939, 0.9992], ["S", 0.6505, 0.4959, 0.1121], ["W", 0.9838, 0.3281, 0.0561], ["S", 0.6493, 0.9954, 0.9989], ["S", 0.6503, 0.9942, 0.1121], ["Ti", 0.7356, 0.3536, 0.6742], ["Ti", 0.4146, 0.8084, 0.4531], ["Ti", 0.4819, 0.396, 0.8008], ["Ti", 0.0552, 0.0971, 0.6323], ["O", 0.9838, 0.5114, 0.4044], ["O", 0.0316, 0.1831, 0.3256], ["O", 0.3503, 0.9458, 0.6486], ["O", 0.2721, 0.3843, 0.2919], ["Si", 0.6303, 0.2224, 0.7863], ["Si", 0.7106, 0.024, 0.7505], ["Si", 0.782, 0.4603, 0.8488], ["O", 0.8167, 0.6544, 0.3994], ["O", 0.395, 0.3311, 0.7344], ["Si", 0.0925, 0.1346, 0.3703], ["O", 0.0361, 0.286, 0.2379], ["O", 0.606, 0.0661, 0.7772], ["O", 0.0692, 0.443, 0.3131], ["Ti", 0.8052, 0.4885, 0.3917], ["Ti", 0.4065, 0.1188, 0.6236], ["O", 0.3778, 0.0142, 0.3816], ["O", 0.1054, 0.0535, 0.2254], ["O", 0.0936, 0.6504, 0.4964], ["O", 0.0537, 0.7008, 0.7442], ["Ti", 0.7004, 0.9011, 0.5436], ["O", 0.8089, 0.455, 0.9057], ["O", 0.1, 0.1152, 0.8269], ["O", 0.678, 0.2392, 0.2642], ["O", 0.0614, 0.3594, 0.4841], ["O", 0.1978, 0.8112, 0.5729], ["O", 0.3685, 0.4966, 0.6507], ["Ti", 0.0338, 0.3089, 0.7354], ["O", 0.9252, 0.5892, 0.8261], ["O", 0.1092, 0.3174, 0.8841], ["O", 0.5266, 0.5724, 0.7751], ["O", 0.1382, 0.3514, 0.7882], ["Ti", 0.3518, 0.8609, 0.3379], ["O", 0.4438, 0.6392, 0.4534], ["Ti", 0.8609, 0.8067, 0.3599], ["O", 0.5143, 0.8502, 0.5188], ["O", 0.0243, 0.9659, 0.3723], ["O", 0.9028, 0.4027, 0.5459], ["O", 0.3383, 0.3533, 0.8412], ["O", 0.6046, 0.3386, 0.4075], ["O", 0.6945, 0.886, 0.6076], ["Si", 0.1007, 0.3243, 0.2914], ["O", 0.3006, 0.7424, 0.4017], ["O", 0.4437, 0.9974, 0.2906], ["O", 0.1765, 0.7285, 0.3241], ["O", 0.9073, 0.9771, 0.6681], ["Ti", 0.7711, 0.6871, 0.2491], ["O", 0.988, 0.1791, 0.5932], ["O", 0.0612, 0.9872, 0.5844], ["Si", 0.0343, 0.9951, 0.5273], ["O", 0.723, 0.8478, 0.3514], ["O", 0.5164, 0.3308, 0.3002], ["O", 0.3025, 0.3782, 0.4581], ["O", 0.86, 0.5415, 0.6765], ["O", 0.0826, 0.8687, 0.8133], ["Si", 0.0187, 0.6007, 0.6985], ["O", 0.1357, 0.4648, 0.6077], ["O", 0.4882, 0.2231, 0.7987], ["O", 0.5581, 0.1863, 0.4763], ["O", 0.5546, 0.4302, 0.4966], ["O", 0.6509, 0.1423, 0.3523], ["O", 0.1217, 0.2536, 0.6883], ["O", 0.8723, 0.9501, 0.5164], ["Ti", 0.1335, 0.5698, 0.362], ["Ti", 0.9585, 0.3282, 0.5946], ["Si", 0.614, 0.0941, 0.2951], ["O", 0.6714, 0.7437, 0.6891], ["O", 0.8357, 0.72, 0.7695], ["O", 0.8363, 0.2857, 0.6437], ["O", 0.4665, 0.4964, 0.3783], ["Si", 0.1151, 0.9892, 0.8527], ["Ti", 0.9734, 0.4655, 0.4874], ["O", 0.3537, 0.7167, 0.6147], ["Si", 0.9733, 0.7205, 0.7897], ["O", 0.8813, 0.7505, 0.3019], ["O", 0.7, 0.8895, 0.7774], ["O", 0.639, 0.7041, 0.529], ["Ti", 0.3165, 0.3295, 0.6813], ["O", 0.2705, 0.175, 0.6384], ["O", 0.7931, 0.438, 0.4663], ["Si", 0.1696, 0.283, 0.836], ["O", 0.3237, 0.8905, 0.4885], ["Si", 0.6757, 0.3793, 0.2823], ["O", 0.6975, 0.3059, 0.7353], ["Si", 0.134, 0.2671, 0.4688], ["O", 0.5601, 0.9779, 0.4378], ["Si", 0.3596, 0.5027, 0.4166], ["Si", 0.1716, 0.8124, 0.5159], ["O", 0.6816, 0.9954, 0.2823], ["Ti", 0.5389, 0.0372, 0.5192], ["Si", 0.2587, 0.7908, 0.6236], ["Si", 0.6205, 0.3531, 0.4672], ["O", 0.7512, 0.3087, 0.8267], ["O", 0.0325, 0.4644, 0.714], ["O", 0.5593, 0.2742, 0.6461], ["Ti", 0.6788, 0.7235, 0.7547], ["O", 0.0833, 0.8904, 0.5029], ["O", 0.7193, 0.5005, 0.2422], ["O", 0.056, 0.183, 0.4206], ["O", 0.869, 0.1616, 0.7515], ["O", 0.9961, 0.9118, 0.8941], ["O", 0.7801, 0.448, 0.3288], ["O", 0.6767, 0.9867, 0.6932], ["O", 0.2624, 0.2065, 0.3636], ["O", 0.6475, 0.4771, 0.8359], ["O", 0.636, 0.7334, 0.2664], ["O", 0.1283, 0.6911, 0.6571], ["O", 0.4531, 0.0924, 0.5647], ["O", 0.4672, 0.7841, 0.3265], ["Si", 0.3075, 0.5515, 0.6079], ["Ti", 0.4911, 0.5569, 0.5104], ["Ti", 0.3888, 0.3598, 0.331], ["O", 0.889, 0.7917, 0.2035], ["O", 0.2234, 0.4824, 0.3896], ["Si", 0.624, 0.838, 0.3053], ["O", 0.1322, 0.1568, 0.5079], ["O", 0.2714, 0.0512, 0.875], ["O", 0.7091, 0.0846, 0.5394], ["O", 0.3616, 0.5209, 0.557], ["Ti", 0.5431, 0.1225, 0.404], ["Si", 0.7346, 0.8958, 0.664], ["H", 0.0398, 0.2092, 0.2224], ["H", 0.18, 0.0723, 0.2029], ["H", 0.9629, 0.891, 0.2067], ["H", 0.1307, 0.0263, 0.2552], ["H", 0.9784, 0.9686, 0.9162], ["H", 0.8694, 0.5441, 0.921], ["H", 0.3499, 0.1042, 0.8534], ["H", 0.0204, 0.3149, 0.8831]]}, "definitions": "The barrier for holes is the channel's valence edge less the insulator's, and that for electrons is the insulator's conduction edge less the channel's. By our own rule, the glass's valence edge passes over one filled level for every 20 anions, which in oxides usually puts it 0.2 to 0.7 eV under the highest, and with nitrogen can put it further. Its conduction edge passes over up to as many empty levels that are spread over fewer than ten atoms.", "run_times": ["r²SCAN and HSE06 on the channel in our DFT code, 2 runs (3 to 12 atoms): 22 to 28 s each on 16 vCPUs (AMD EPYC, Intel Xeon).", "melt, quench and vibrations of the glass with PET-MAD, 6 runs (108 atoms): 1,523 to 1,794 s each on 4 vCPUs (AMD EPYC).", "r²SCAN relaxation of the glass in our DFT code, 6 runs (108 atoms): 120 to 545 s each on 16 vCPUs (AMD EPYC, Intel Xeon).", "levels of the glass in our DFT code, once with HSE06 and twice with dielectric-dependent PBE0, 6 runs (108 atoms): 301 to 599 s each on 16 vCPUs (AMD EPYC, Intel Xeon).", "melt and quench of the film with PET-MAD, 16 runs (132 atoms): 2,053 to 3,005 s each on 4 vCPUs (AMD EPYC).", "relaxation of the sheet on the film with PET-MAD and D3, 16 runs (168 atoms): 246 to 609 s each on 4 vCPUs (AMD EPYC, Intel Xeon).", "r²SCAN+rVV10 relaxation of the stack in our DFT code, 16 runs (168 atoms): 70 to 184 s each on 16 vCPUs (AMD EPYC, Intel Xeon)."]}